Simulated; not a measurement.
{"formula": "K2SnAs2O6", "space_group": "P-3m1", "property": "effective masses", "method": {"name": "r²SCAN without spin–orbit coupling or phonons, as the bare bands' conductivity masses, averaged over each edge's carriers at 300 K", "program": "The DFT code and BoltzTraP2 26.3.1", "known_error": "We have no test on bands as narrow as its holes', whose masses depend strongly on the functional, and whose real carriers often hop as small polarons, while in our tests the electrons' masses of 12 semiconductors were 8% off HSE06's."}, "notes": ["A carrier's mass is the harmonic mean over directions.", "The distance to the next band is the least at one k-point, among the states within 0.1 eV of the edge.", "Coordinates of k are in the reciprocal axes of the conventional cell.", "The remaining notes are on the crystal's structure and ground state.", "The gap in r²SCAN is typically 20 to 30% too narrow, by our tests."], "values": {"electron_mass_mₑ": 0.59, "electron_masses_by_direction_mₑ": {"in the ab plane": 0.4, "along c": 9.8}, "electron_density_of_states_mass_mₑ": 1.4, "effective_density_of_conduction_states_at_300_K_per_cm3": 4e+19, "conduction_bottom_at": "near k = (0, 0, 0.19)", "distance_to_the_next_conduction_band_eV": 1.72, "hole_mass_mₑ": 4.1, "hole_masses_by_direction_mₑ": {"in the ab plane": 3.2, "along c": 10}, "hole_density_of_states_mass_mₑ": 11, "effective_density_of_valence_states_at_300_K_per_cm3": 9.5e+20, "valence_top_at": "H", "distance_to_the_next_valence_band_eV": 0.0}, "structure": {"cell": {"a": 5.579, "c": 6.389}, "sites": [["K", "2d", "1/3", "2/3", 0.4149], ["Sn", "1a", 0, 0, 0], ["As", "2d", "1/3", "2/3", 0.9328], ["O", "6i", 0.1719, 0.8281, 0.7987]], "relaxed_in": "r²SCAN", "starting_structure": "a calculated one, made by putting other elements into a structure from the Materials Project or the Crystallography Open Database and relaxing it with the learned potential PET-OMat"}, "ground_state": {"method": "r²SCAN", "program": "dft", "energy_above_hull_meV_per_atom": 32, "magnetic_order": "none"}, "notes_on_the_results": {"notes": ["Two bands meet at the valence top, to within 5 meV."]}, "run_times": {"this_property": ["r²SCAN single point with band energies, 2 runs (11 atoms, 4×4×4 k-mesh): 9 s (bands at 2 k-points) and 13 s (bands at 55 k-points) on 4 vCPUs (Intel Xeon).", "r²SCAN single point with band energies, 4 runs (11 atoms, 4×4×4 k-mesh): from 8 s (bands at 280 k-points) to 10 s (bands at 320 k-points) on 16 vCPUs (Intel Xeon), summing to 36 s.", "BoltzTraP2, band interpolation and Boltzmann transport (11 atoms, 3 bands, 458 irreducible k-points): 11 s on 4 vCPUs (AMD EPYC).", "Together these used 12 vCPU-minutes."]}}